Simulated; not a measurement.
{"formula": "Ag3Sn4Se8", "space_group": "C2/m", "property": "electric field gradients and quadrupole couplings", "method": {"name": "r²SCAN+rVV10", "program": "dft", "known_error": "In our tests on 74 crystals, 83 quadrupole couplings of various elements lay typically 10% from the measured ones, and within 25% four times in five, though small ones can be far off."}, "notes": ["Spin–orbit coupling is left out, which can move the gradients at and beside Sn. In our tests it moved some heavy elements' by next to nothing, and Bi's in Bi₂Se₃ by over half."], "caution": "Some of these results are doubtful; see the notes after them.", "structure": {"cell": {"a": 11.267, "b": 11.316, "c": 7.931, "beta": 134.72}, "sites": [["Ag", "2a", 0, 0, 0], ["Ag", "4e", 0.25, 0.25, 0], ["Sn", "2b", 0, 0.5, 0], ["Sn", "2d", 0, 0.5, 0.5], ["Sn", "4f", 0.25, 0.25, 0.5], ["Se", "4g", 0, 0.2483, 0], ["Se", "4h", 0, 0.2565, 0.5], ["Se", "4i", 0.2471, 0, 0.4938], ["Se", "4i", 0.2597, 0, 0.0227]], "relaxed_in": "r²SCAN+rVV10", "starting_structure": "a calculated one from the Alexandria database"}, "values": {"sites": null}, "ground_state": {"method": "r²SCAN+rVV10", "program": "dft", "energy_above_hull_meV_per_atom": 39, "magnetic_order": "none"}, "notes_on_the_results": {"notes": ["The gradients are for atoms at rest. Vzz is the tensor's principal value of largest size, in 10²¹ V/m², and η its asymmetry. A site's number counts its element's sites in the structure's order. None is given as a value, since a gradient at Ag didn't settle.", "At Ag1, Vzz = +0.62 towards a neighbouring Se and η = 0.76. A coarser mesh of k-points changes it by 17%.", "The gradient at Ag2 didn't settle, since its Vzz of about −1.07 changes by 0.48 on a coarser mesh of k-points.", "By Löwdin's projections, Ag1's d orbitals hold 9.84 electrons, and dxy + dx²−y² − (dxz + dyz)/2 − dz² is 0.00, with z along the axis of Vzz. These counts move charge from anions to cations, so they compare only between sites with like neighbours, and to about 0.03 electron. A positive imbalance makes Vzz more positive, but uneven p orbitals, which aren't counted, often outweigh it.", "Vzz at other sites: Sn1 −2.30 (with η = 0.87, so of unsure sign), Sn2 +7.87 (with η = 0.99, so of unsure sign), Sn3 +2.71, Se1 −12.2, Se2 −10.5 (with η = 0.83, so of unsure sign), Se3 −6.65, Se4 −12.0.", "At another element's site that isn't called unsure, a coarser mesh of k-points may change the gradient by up to a quarter, or by 0.04 × 10²¹ V/m² where it is small."]}, "run_times": {"this_property": ["r²SCAN+rVV10 single point with electric field gradients, 2 runs (15 atoms): 35 s (288 k-points) and 58 s (8×8×8 k-mesh) on 16 vCPUs (Intel Xeon).", "r²SCAN+rVV10 single point (15 atoms, 288 k-points): 29 s on 16 vCPUs (AMD EPYC).", "Together these used 33 vCPU-minutes."]}}